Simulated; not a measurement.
{"formula": "Mg4NiRh", "space_group": "I422", "property": "Bader charges", "method": {"name": "r²SCAN, with Bader's analysis of the density", "program": "our DFT code", "known_error": "In our tests on over 100 crystals, our DFT code's and VASP's mean charges of an element differed by 0.01 e in the median, and by about 0.3 e at most, in perchlorates, where our DFT code's match a calculation with all the electrons."}, "notes": ["A Bader charge is not an oxidation state: in a salt it's usually smaller, and in an alloy it also counts how the atoms share the space.", "Our own script averages the atoms' charges, and gives any maximum of the density on a bond between two like atoms of a non-metal or metalloid to those atoms.", "Electrons between the atoms, as in an electride, count as an atom's unless the density has a maximum there."], "structure": {"cell": {"a": 6.177, "c": 5.534}, "sites": [["Mg", "8j", 0.3182, 0.8182, 0.25], ["Ni", "2a", 0, 0, 0], ["Rh", "2b", 0, 0, 0.5]], "relaxed_in": "r²SCAN", "starting_structure": "a calculated one, made by putting other elements into a structure from the Materials Project or the Crystallography Open Database and relaxing it with the learned potential PET-OMat"}, "values": {"mean_charges_e": {"Mg": 1.42, "Ni": -2.22, "Rh": -3.47}, "mean_basin_volumes_Å3": {"Mg": 7.9, "Ni": 31.3, "Rh": 42.8}}, "ground_state": {"method": "r²SCAN", "program": "our DFT code", "energy_above_hull_meV_per_atom": 16, "magnetic_order": "none"}, "run_times": {"this_property": ["Our DFT code, r²SCAN single point with Bader charges (6 atoms, 768 k-points): 21 s on 4 vCPUs (AMD EPYC)."]}}